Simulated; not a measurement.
{"formula": "Ta8B11", "space_group": "Imm2", "property": "electric field gradients and quadrupole couplings", "method": {"name": "r²SCAN", "program": "dft", "known_error": "In our tests on 74 crystals, 83 quadrupole couplings of various elements lay typically 10% from the measured ones, and within 25% four times in five, though small ones can be far off."}, "notes": ["The gradients are for atoms at rest. Vzz is the tensor's principal value of largest size. A coupling is the size of eQVzz/h, for the isotope's tabulated quadrupole moment Q (Stone, IAEA, INDC(NDS)-0833, 2021). A site's number counts its element's sites in the structure's order.", "Spin–orbit coupling is left out, which can move the gradients at and beside Ta. In our tests it moved some heavy elements' by next to nothing, and Bi's in Bi₂Se₃ by over half."], "caution": "Some of these results are doubtful; see the notes after them.", "values": {"sites": {"Ta1": {"Vzz_1e21_V_per_m2": -3.44, "asymmetry": 0.26, "isotope": "181Ta", "quadrupole_coupling_size_MHz": 264, "highest_NQR_line_MHz": 56.2}, "Ta2": {"Vzz_1e21_V_per_m2": -12.6, "asymmetry": 0.55, "isotope": "181Ta", "quadrupole_coupling_size_MHz": 968, "highest_NQR_line_MHz": 201}, "Ta3": {"Vzz_1e21_V_per_m2": -6.45, "asymmetry": 0.1, "isotope": "181Ta", "quadrupole_coupling_size_MHz": 494, "highest_NQR_line_MHz": 106}, "Ta4": {"Vzz_1e21_V_per_m2": 6.62, "asymmetry": 0.73, "isotope": "181Ta", "quadrupole_coupling_size_MHz": 508, "highest_NQR_line_MHz": 103}, "Ta5": {"Vzz_1e21_V_per_m2": -8.27, "asymmetry": 0.93, "isotope": "181Ta", "quadrupole_coupling_size_MHz": 634, "highest_NQR_line_MHz": 123}, "Ta6": {"Vzz_1e21_V_per_m2": -5.27, "asymmetry": 0.56, "isotope": "181Ta", "quadrupole_coupling_size_MHz": 404, "highest_NQR_line_MHz": 83.6}, "B1": {"Vzz_1e21_V_per_m2": 0.27, "asymmetry": 0.46, "Vzz_axis": "along b", "isotope": "11B", "quadrupole_coupling_size_MHz": 0.263, "highest_NQR_line_MHz": 0.136}, "B2": {"Vzz_1e21_V_per_m2": -0.1, "asymmetry": 0.24, "Vzz_axis": "along c (towards a neighbouring B)", "isotope": "11B", "quadrupole_coupling_size_MHz": 0.099, "highest_NQR_line_MHz": 0.05}, "B3": {"Vzz_1e21_V_per_m2": -0.27, "asymmetry": 0.02, "Vzz_axis": "along a", "isotope": "11B", "quadrupole_coupling_size_MHz": 0.265, "highest_NQR_line_MHz": 0.133}, "B4": {"Vzz_1e21_V_per_m2": 0.3, "asymmetry": 0.1, "Vzz_axis": "along b", "isotope": "11B", "quadrupole_coupling_size_MHz": 0.292, "highest_NQR_line_MHz": 0.146}, "B5": {"Vzz_1e21_V_per_m2": -0.29, "asymmetry": 0.18, "Vzz_axis": "along a", "isotope": "11B", "quadrupole_coupling_size_MHz": 0.282, "highest_NQR_line_MHz": 0.142}, "B6": {"Vzz_1e21_V_per_m2": -0.07, "asymmetry": 0.95, "Vzz_axis": "at 13° to its shortest bond (to B)", "isotope": "11B", "quadrupole_coupling_size_MHz": 0.071, "highest_NQR_line_MHz": 0.04}, "B7": {"Vzz_1e21_V_per_m2": 0.34, "asymmetry": 0.26, "Vzz_axis": "at 80° to its shortest bond (to B)", "isotope": "11B", "quadrupole_coupling_size_MHz": 0.336, "highest_NQR_line_MHz": 0.17}, "B8": {"Vzz_1e21_V_per_m2": -0.3, "asymmetry": 0.74, "Vzz_axis": "along a", "isotope": "11B", "quadrupole_coupling_size_MHz": 0.29, "highest_NQR_line_MHz": 0.158}}}, "structure": {"cell": {"a": 3.257, "b": 6.245, "c": 19.359}, "sites": [["Ta", "2a", 0, 0, 0], ["Ta", "2a", 0, 0, 0.2704], ["Ta", "2b", 0, 0.5, 0.0003], ["Ta", "2b", 0, 0.5, 0.2729], ["Ta", "4d", 0, 0.2456, 0.1355], ["Ta", "4d", 0, 0.2489, 0.4064], ["B", "2a", 0, 0, 0.5898], ["B", "2a", 0, 0, 0.6816], ["B", "2a", 0, 0, 0.8692], ["B", "2b", 0, 0.5, 0.5884], ["B", "2b", 0, 0.5, 0.8666], ["B", "4d", 0, 0.25, 0.7264], ["B", "4d", 0, 0.2497, 0.8178], ["B", "4d", 0, 0.2521, 0.5392]], "relaxed_in": "r²SCAN", "starting_structure": "a calculated one from the Open Quantum Materials Database"}, "ground_state": {"method": "r²SCAN", "program": "dft", "energy_above_hull_meV_per_atom": 18, "magnetic_order": "none"}, "notes_on_the_results": {"notes": ["By Löwdin's projections, B4's p orbital along the axis of Vzz holds 0.83 electrons, and the two across it 0.91 each on average; B7's p orbital along the axis of Vzz holds 0.83 electrons, and the two across it 0.90 each on average; B8's p orbital along the axis of Vzz holds 0.94 electrons, and the two across it 0.87 each on average. These counts move charge from anions to cations, so they compare only between sites with like neighbours, and to about 0.03 electron. In our tests an imbalance of under 0.2 electron followed the gradient poorly.", "At Ta1, Ta2, Ta3, Ta4, Ta5 and Ta6, a coarser mesh of k-points may change the gradient by up to a quarter, or by 0.04 × 10²¹ V/m² where it is small.", "Where the asymmetry is near 1, Vzz's sign and axis say little."]}, "run_times": {"this_property": ["r²SCAN single point with electric field gradients, 2 runs (19 atoms): 11 s (480 k-points) and 22 s (960 k-points) on 16 vCPUs (AMD EPYC).", "r²SCAN single point (19 atoms, 480 k-points): 19 s on 16 vCPUs (AMD EPYC).", "Together these used 14 vCPU-minutes."]}}